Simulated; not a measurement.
{"formula": "ReB2", "space_group": "P6_3/mmc", "property": "relaxed structure and ground state", "method": {"name": "optB88-vdW", "program": "VASP 6.6.1", "in_general": "The crystal is relaxed with density functional theory in VASP, a plane-wave PAW code, using optB88-vdW, a nonlocal van der Waals functional, with spin. DFT starts from a learned potential's guess (PET-MAD or PET-OMat) where that lies near the starting structure, and from the starting structure too where the guess goes far. A few collinear magnetic orders are tried wherever a moment survives, and the relaxation keeps the starting symmetry unless such an order lowers it. All this is at 0 K, for perfectly ordered crystals, without zero-point energy, spin–orbit coupling or a Hubbard U. VASP gives the energies, forces and stresses, and our own optimiser moves the atoms and the cell, with the stress corrected for the finite cutoff."}, "structure": {"cell": {"a": 2.917, "c": 7.514}, "sites": [["Re", "2c", "1/3", "2/3", 0.25], ["B", "4f", "1/3", "2/3", 0.5475]], "relaxed_in": "optB88-vdW", "starting_structure": "a measured one from the Crystallography Open Database", "before_relaxation": {"space_group": "P6_3/mmc", "cell": {"a": 2.9, "c": 7.478}, "sites": [["Re", "2c", "1/3", "2/3", 0.25], ["B", "4f", "1/3", "2/3", 0.548]]}}, "values": {"volume_Å3_per_atom": 9.23, "density_g_per_cm3": 12.47, "formation_energy_eV_per_atom": -0.393, "band_gap_eV": 0.0, "magnetic_order": "none"}, "measured": ["Measured at an unlisted temperature: a = 2.900 Å and c = 7.478 Å (Acta Crystallographica, 1962; COD 2310090). The relaxed volume is 1.7% larger. In the measured cell, the relaxed fractional coordinates put every atom within 0.01 Å of its measured place."], "notes_on_the_results": {"notes": ["Relaxed ReB₂: space group P6_3/mmc, 6 atoms in the primitive cell, 9.23 Å³ per atom, 12.47 g/cm³", "Neighbours: Re has 8 B (2 at 2.24 and 6 at 2.27 Å) and 6 Re at 2.92 Å. B has 3 B at 1.83 Å and 4 Re (1 at 2.24 and 3 at 2.27 Å).", "Formation energy: −0.393 eV per atom, from hcp Re (space group P6_3/mmc) and α-rhombohedral B (space group R-3m).", "Magnetism: no moments. No lower state came from starting with parallel spins.", "Band gap (optB88-vdW): none, so it is a metal. The density of states at the Fermi level, averaged over about 0.1 eV, is 0.21 per eV per atom."]}, "run_times": {"this_calculation": ["VASP, optB88-vdW single point, 4 runs (6 atoms): from 21 s (605 k-points, light settings) to 39 s (1,176 k-points) on 16 vCPUs (AMD EPYC), summing to 2.0 min.", "The learned potential PET-OMat, finite-difference Hessian to precondition DFT's relaxation (6 atoms): 10 s on 4 vCPUs (AMD EPYC).", "VASP, optB88-vdW relaxation (6 atoms, 400 k-points, 3 steps): 64 s on 16 vCPUs (AMD EPYC).", "VASP, optB88-vdW single point with band energies (6 atoms, 1,176 k-points, bands at 162 k-points): 49 s on 16 vCPUs (AMD EPYC).", "Together these used 63 vCPU-minutes."]}}